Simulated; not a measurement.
{"formula": "C8H16CoO12", "space_group": "P-1", "property": "electric field gradients and quadrupole couplings", "method": {"name": "r²SCAN+U+rVV10 (U = 2.3 eV on Co)", "program": "dft", "known_error": "In our tests on 74 crystals, none a known magnet or with a U, 83 quadrupole couplings lay typically 10% from the measured ones, but small ones can be far off, and in four salts with nearly degenerate d orbitals Fe's Mössbauer splittings were mostly 1.6 to 3 times too large."}, "notes": ["The gradients are for atoms at rest. Vzz is the tensor's principal value of largest size. A coupling is the size of eQVzz/h, for the isotope's tabulated quadrupole moment Q (Stone, IAEA, INDC(NDS)-0833, 2021). A site's number counts its element's sites in the structure's order.", "The gradients are those of the magnetic state, whose order, uneven filling of the orbitals or slight distortion can give a site a gradient or an asymmetry that the structure's symmetry forbids. Where it makes a site's atoms differ, the largest is given. An NQR line leaves out the hyperfine field of that order, which would split it.", "Our tests had no ²H. Where water or a CH₃, NH₃ or NH₄ group turns, a measured coupling is an average, and can be far smaller.", "The remaining notes are on the crystal's structure and ground state.", "In our tests on oxides, the gap in r²SCAN with a U missed measured ones by 0.5 eV on average, and was about as often too wide as too narrow.", "r²SCAN+U+rVV10 can choose the wrong magnetic order, or give one to a crystal that really has none."], "caution": "Some of these results are doubtful; see the notes after them.", "values": {"sites": {"Co": {"Vzz_1e21_V_per_m2": -9.8, "asymmetry": 0.91, "Vzz_axis": "at 41° to its shortest bond (to O)", "isotope": "59Co", "quadrupole_coupling_size_MHz": 99.5, "highest_NQR_line_MHz": 19.4}, "H1": {"Vzz_1e21_V_per_m2": 3.29, "asymmetry": 0.09, "isotope": "2H", "quadrupole_coupling_size_MHz": 0.228, "highest_NQR_line_MHz": 0.176}, "H2": {"Vzz_1e21_V_per_m2": 2.78, "asymmetry": 0.1, "isotope": "2H", "quadrupole_coupling_size_MHz": 0.192, "highest_NQR_line_MHz": 0.149}, "H3": {"Vzz_1e21_V_per_m2": 3.18, "asymmetry": 0.08, "isotope": "2H", "quadrupole_coupling_size_MHz": 0.22, "highest_NQR_line_MHz": 0.169}, "H4": {"Vzz_1e21_V_per_m2": 2.51, "asymmetry": 0.11, "isotope": "2H", "quadrupole_coupling_size_MHz": 0.173, "highest_NQR_line_MHz": 0.135}, "H5": {"Vzz_1e21_V_per_m2": 2.89, "asymmetry": 0.06, "isotope": "2H", "quadrupole_coupling_size_MHz": 0.2, "highest_NQR_line_MHz": 0.153}, "H6": {"Vzz_1e21_V_per_m2": 2.2, "asymmetry": 0.24, "isotope": "2H", "quadrupole_coupling_size_MHz": 0.152, "highest_NQR_line_MHz": 0.123}, "H7": {"Vzz_1e21_V_per_m2": 3.43, "asymmetry": 0.14, "isotope": "2H", "quadrupole_coupling_size_MHz": 0.237, "highest_NQR_line_MHz": 0.186}, "H8": {"Vzz_1e21_V_per_m2": 3.55, "asymmetry": 0.12, "isotope": "2H", "quadrupole_coupling_size_MHz": 0.245, "highest_NQR_line_MHz": 0.192}, "H9": {"Vzz_1e21_V_per_m2": 2.7, "asymmetry": 0.19, "isotope": "2H", "quadrupole_coupling_size_MHz": 0.187, "highest_NQR_line_MHz": 0.149}, "H10": {"Vzz_1e21_V_per_m2": 3.98, "asymmetry": 0.11, "isotope": "2H", "quadrupole_coupling_size_MHz": 0.275, "highest_NQR_line_MHz": 0.214}, "H11": {"Vzz_1e21_V_per_m2": 3.3, "asymmetry": 0.13, "isotope": "2H", "quadrupole_coupling_size_MHz": 0.228, "highest_NQR_line_MHz": 0.179}, "H12": {"Vzz_1e21_V_per_m2": 3.56, "asymmetry": 0.1, "isotope": "2H", "quadrupole_coupling_size_MHz": 0.246, "highest_NQR_line_MHz": 0.191}, "H13": {"Vzz_1e21_V_per_m2": 2.92, "asymmetry": 0.13, "isotope": "2H", "quadrupole_coupling_size_MHz": 0.202, "highest_NQR_line_MHz": 0.158}, "H14": {"Vzz_1e21_V_per_m2": 3.27, "asymmetry": 0.12, "isotope": "2H", "quadrupole_coupling_size_MHz": 0.226, "highest_NQR_line_MHz": 0.176}, "H15": {"Vzz_1e21_V_per_m2": 3.11, "asymmetry": 0.15, "isotope": "2H", "quadrupole_coupling_size_MHz": 0.215, "highest_NQR_line_MHz": 0.169}, "H16": {"Vzz_1e21_V_per_m2": 2.87, "asymmetry": 0.07, "isotope": "2H", "quadrupole_coupling_size_MHz": 0.198, "highest_NQR_line_MHz": 0.152}, "C1": {"Vzz_1e21_V_per_m2": 1.6, "asymmetry": 0.5}, "C2": {"Vzz_1e21_V_per_m2": 3.57, "asymmetry": 0.45}, "C3": {"Vzz_1e21_V_per_m2": 2.33, "asymmetry": 0.03}, "C4": {"Vzz_1e21_V_per_m2": -3.3, "asymmetry": 0.1}, "C5": {"Vzz_1e21_V_per_m2": 3.62, "asymmetry": 0.48}, "C6": {"Vzz_1e21_V_per_m2": 1.36, "asymmetry": 0.69}, "C7": {"Vzz_1e21_V_per_m2": -3.19, "asymmetry": 0.14}, "C8": {"Vzz_1e21_V_per_m2": 2.19, "asymmetry": 0.04}, "O1": {"Vzz_1e21_V_per_m2": -11.0, "asymmetry": 0.9, "isotope": "17O", "quadrupole_coupling_size_MHz": 6.82, "highest_NQR_line_MHz": 1.83}, "O2": {"Vzz_1e21_V_per_m2": -11.9, "asymmetry": 0.71, "isotope": "17O", "quadrupole_coupling_size_MHz": 7.36, "highest_NQR_line_MHz": 2.05}, "O3": {"Vzz_1e21_V_per_m2": 10.1, "asymmetry": 0.96, "isotope": "17O", "quadrupole_coupling_size_MHz": 6.28, "highest_NQR_line_MHz": 1.67}, "O4": {"Vzz_1e21_V_per_m2": -9.89, "asymmetry": 0.97, "isotope": "17O", "quadrupole_coupling_size_MHz": 6.12, "highest_NQR_line_MHz": 1.63}, "O5": {"Vzz_1e21_V_per_m2": -10.5, "asymmetry": 0.98, "isotope": "17O", "quadrupole_coupling_size_MHz": 6.51, "highest_NQR_line_MHz": 1.73}, "O6": {"Vzz_1e21_V_per_m2": 13.5, "asymmetry": 0.73, "isotope": "17O", "quadrupole_coupling_size_MHz": 8.37, "highest_NQR_line_MHz": 2.32}, "O7": {"Vzz_1e21_V_per_m2": -12.9, "asymmetry": 0.77, "isotope": "17O", "quadrupole_coupling_size_MHz": 8.0, "highest_NQR_line_MHz": 2.2}, "O8": {"Vzz_1e21_V_per_m2": -12.7, "asymmetry": 0.74, "isotope": "17O", "quadrupole_coupling_size_MHz": 7.84, "highest_NQR_line_MHz": 2.17}, "O9": {"Vzz_1e21_V_per_m2": -12.1, "asymmetry": 0.71, "isotope": "17O", "quadrupole_coupling_size_MHz": 7.51, "highest_NQR_line_MHz": 2.08}, "O10": {"Vzz_1e21_V_per_m2": 13.9, "asymmetry": 0.75, "isotope": "17O", "quadrupole_coupling_size_MHz": 8.63, "highest_NQR_line_MHz": 2.38}, "O11": {"Vzz_1e21_V_per_m2": -12.9, "asymmetry": 0.86, "isotope": "17O", "quadrupole_coupling_size_MHz": 8.0, "highest_NQR_line_MHz": 2.17}, "O12": {"Vzz_1e21_V_per_m2": -12.4, "asymmetry": 0.84, "isotope": "17O", "quadrupole_coupling_size_MHz": 7.66, "highest_NQR_line_MHz": 2.08}}}, "structure": {"cell": {"a": 6.619, "b": 8.53, "c": 12.213, "alpha": 87.95, "beta": 85.75, "gamma": 71.15}, "sites": [["Co", "2i", 0.0309, 0.4971, 0.2042], ["H", "2i", 0.1199, 0.7322, 0.8885], ["H", "2i", 0.1235, 0.2019, 0.1446], ["H", "2i", 0.1013, 0.3125, 0.9742], ["H", "2i", 0.1305, 0.2136, 0.8625], ["H", "2i", 0.1702, 0.6954, 0.4907], ["H", "2i", 0.1708, 0.9125, 0.7365], ["H", "2i", 0.2533, 0.6119, 0.6915], ["H", "2i", 0.2737, 0.4446, 0.6356], ["H", "2i", 0.2612, 0.3742, 0.4302], ["H", "2i", 0.4235, 0.8529, 0.8648], ["H", "2i", 0.3345, 0.6055, 0.1228], ["H", "2i", 0.3646, 0.8847, 0.162], ["H", "2i", 0.3685, 0.7966, 0.9835], ["H", "2i", 0.4255, 0.4113, 0.1074], ["H", "2i", 0.4307, 0.2555, 0.8826], ["H", "2i", 0.5002, 0.8398, 0.3355], ["C", "2i", 0.002, 0.0847, 0.5951], ["C", "2i", 0.0086, 0.1756, 0.695], ["C", "2i", 0.0955, 0.8284, 0.4956], ["C", "2i", 0.0976, 0.9114, 0.5907], ["C", "2i", 0.3116, 0.1669, 0.305], ["C", "2i", 0.4092, 0.0822, 0.405], ["C", "2i", 0.4086, 0.1727, 0.4996], ["C", "2i", 0.5013, 0.9104, 0.4073], ["O", "2i", 0.0138, 0.2952, 0.1094], ["O", "2i", 0.0625, 0.6693, 0.308], ["O", "2i", 0.0889, 0.09, 0.7789], ["O", "2i", 0.1575, 0.3095, 0.897], ["O", "2i", 0.2183, 0.3229, 0.3107], ["O", "2i", 0.1948, 0.8255, 0.678], ["O", "2i", 0.2536, 0.4984, 0.7067], ["O", "2i", 0.295, 0.5078, 0.1059], ["O", "2i", 0.3232, 0.0867, 0.2181], ["O", "2i", 0.3234, 0.3399, 0.5027], ["O", "2i", 0.3629, 0.7762, 0.9045], ["O", "2i", 0.4117, 0.7845, 0.1178]], "relaxed_in": "r²SCAN+U+rVV10 (U = 2.3 eV on Co)", "starting_structure": "a measured one from the Crystallography Open Database"}, "ground_state": {"method": "r²SCAN+U+rVV10", "program": "dft", "energy_above_hull_meV_per_atom": 83, "magnetic_order": "antiferromagnetic", "kind_of_order_is_decided_in_this_method": false}, "notes_on_the_results": {"notes": ["By Löwdin's projections, Co's d orbitals hold 7.21 electrons, and dxy + dx²−y² − (dxz + dyz)/2 − dz² is −0.39, with z along the axis of Vzz. These counts move charge from anions to cations, so they compare only between sites with like neighbours, and to about 0.03 electron. A positive imbalance makes Vzz more positive, but uneven p orbitals, which aren't counted, often outweigh it.", "Where the asymmetry is near 1, Vzz's sign and axis say little.", "The remaining notes are on the crystal's structure and ground state.", "Its volume ends 7% smaller than in the measured structure from which it began. The calculation leaves out thermal and zero-point expansion.", "The magnetic order is undecided, since the lowest states are too close to rank with confidence.", "The electrons with a U may settle in several states, and this is the lowest that a search found in this cell."]}, "run_times": {"this_property": ["r²SCAN+U+rVV10 single point with electric field gradients (74 atoms, 80 k-points, spin-polarised): 4.4 min on 16 vCPUs (AMD EPYC).", "r²SCAN+U+rVV10 single point (74 atoms, 80 k-points, spin-polarised): 5.9 min on 16 vCPUs (AMD EPYC).", "Together these used 2.7 vCPU-hours."]}}